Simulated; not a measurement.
{"formula": "Ca3Mg2In3", "space_group": "Immm", "property": "electric field gradients and quadrupole couplings", "method": {"name": "r²SCAN", "program": "dft", "known_error": "In our tests on 74 crystals, 83 quadrupole couplings of various elements lay typically 10% from the measured ones, and within 25% four times in five, though small ones can be far off."}, "notes": ["The gradients are for atoms at rest. Vzz is the tensor's principal value of largest size. A coupling is the size of eQVzz/h, for the isotope's tabulated quadrupole moment Q (Stone, IAEA, INDC(NDS)-0833, 2021). A site's number counts its element's sites in the structure's order.", "Spin–orbit coupling is left out, which can move the gradients at and beside In. In our tests it moved some heavy elements' by next to nothing, and Bi's in Bi₂Se₃ by over half."], "caution": "Some of these results are doubtful; see the notes after them.", "structure": {"cell": {"a": 4.733, "b": 4.954, "c": 18.018}, "sites": [["Ca", "2a", 0, 0, 0], ["Ca", "4j", 0.5, 0, 0.3719], ["Mg", "4i", 0, 0, 0.2462], ["In", "2c", 0.5, 0.5, 0], ["In", "4j", 0.5, 0, 0.1432]], "relaxed_in": "r²SCAN", "starting_structure": "a calculated one from the Alexandria database"}, "values": {"sites": {"Ca1": {"Vzz_1e21_V_per_m2": 1.17, "asymmetry": 0.71, "isotope": "43Ca", "quadrupole_coupling_size_MHz": 1.15, "highest_NQR_line_MHz": 0.234}, "Ca2": {"Vzz_1e21_V_per_m2": -1.26, "asymmetry": 0.5, "isotope": "43Ca", "quadrupole_coupling_size_MHz": 1.24, "highest_NQR_line_MHz": 0.259}, "Mg": {"Vzz_1e21_V_per_m2": -0.27, "asymmetry": 0.9, "isotope": "25Mg", "quadrupole_coupling_size_MHz": 1.29, "highest_NQR_line_MHz": 0.347}, "In1": {"Vzz_1e21_V_per_m2": -23.8, "asymmetry": 0.24, "Vzz_axis": "along a", "isotope": "115In", "quadrupole_coupling_size_MHz": 444, "highest_NQR_line_MHz": 73.6}, "In2": {"Vzz_1e21_V_per_m2": -8.06, "asymmetry": 0.79, "Vzz_axis": "along a", "isotope": "115In", "quadrupole_coupling_size_MHz": 150, "highest_NQR_line_MHz": 23.8}}}, "ground_state": {"method": "r²SCAN", "program": "dft", "energy_above_hull_meV_per_atom": 71, "magnetic_order": "none"}, "notes_on_the_results": {"notes": ["By Löwdin's projections, In1's p orbital along the axis of Vzz holds 1.05 electrons, and the two across it 0.63 each on average; In2's p orbital along the axis of Vzz holds 1.12 electrons, and the two across it 0.98 each on average. These counts move charge from anions to cations, so they compare only between sites with like neighbours, and to about 0.03 electron. In our tests such counts followed large changes of a gradient, but not always those of about 10%.", "At Ca1, Ca2 and Mg, a coarser mesh of k-points may change the gradient by up to a quarter, or by 0.04 × 10²¹ V/m² where it is small.", "Where the asymmetry is near 1, Vzz's sign and axis say little."]}, "run_times": {"this_property": ["r²SCAN single point with electric field gradients, 2 runs (8 atoms): 9 s (1,125 k-points) and 11 s (1,944 k-points) on 16 vCPUs (AMD EPYC).", "r²SCAN single point (8 atoms, 480 k-points): 28 s on 4 vCPUs (AMD EPYC).", "Together these used 7.2 vCPU-minutes."]}}